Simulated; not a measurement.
{"formula": "C4H2KN3O", "space_group": "P2_1/c", "property": "Seebeck coefficient against doping and temperature", "of": {"carriers": "holes"}, "method": {"name": "Boltzmann equation at a constant relaxation time, on r²SCAN's bands with spin–orbit coupling and without rVV10", "program": "The DFT code and BoltzTraP2 26.3.1", "known_error": "In our only tests with gaps over 1 eV in r²SCAN, on three oxides and TiCoSb, whose gaps reach 2.2 eV, it fell short of all 14 measured coefficients, typically by a third. Our checks add no k-points between the lines that a note describes, so a value can occasionally be off by several times what they show, above all where many bands cross near an edge, as in a supercell."}, "notes": ["Each mass is that of one parabolic band with as many holes and the same conductivity or Seebeck coefficient.", "The values without an axis are for grains of all orientations side by side. In so low a symmetry the axes are the conductivity's principal ones, which are found anew at each doping and temperature.", "While one sign of carrier conducts, the coefficient depends on how the relaxation time changes with energy, and not on its length. The second set of values has scattering in proportion to the density of states, which in doped crystals missed measurements by more, nearly always falling short, and sometimes had the wrong sign.", "Doping only moves the Fermi level in the static crystal's bands, which is crude at 10²¹ per cm³. Phonon drag and polarons are left out, and whether the crystal can be so doped or so heated isn't calculated.", "The remaining notes are on the crystal's structure and ground state.", "The gap in r²SCAN+rVV10 is typically 20 to 30% too narrow, by our tests."], "caution": "Some of these results are doubtful; see the notes after them.", "values": {"net_doping_per_cm3": [1e+18, 1e+19, 1e+20, 1e+21], "seebeck_coefficient_microvolt_per_K": {"300 K": [804, 605, 406, 204], "600 K": [817, 618, 419, 216], "900 K": [819, 621, 422, 218]}, "seebeck_coefficient_with_scattering_by_density_of_states_microvolt_per_K": {"300 K": [798, 599, 401, 198], "600 K": [813, 615, 416, 212], "900 K": [817, 619, 420, 216]}, "seebeck_coefficient_by_axis_microvolt_per_K": {"best conducting": {"300 K": [811, 612, 414, 211], "600 K": [820, 622, 422, 219], "900 K": [821, 623, 424, 220]}, "second": {"300 K": [null, null, null, null], "600 K": [null, null, null, null], "900 K": [null, null, null, null]}, "third": {"300 K": [null, null, null, null], "600 K": [null, null, null, null], "900 K": [null, null, null, null]}}, "conductivity_over_relaxation_time_1e18_per_ohm_m_s": {"300 K": [0.00075, 0.0075, 0.074, 0.69], "600 K": [0.00042, 0.0042, 0.041, 0.39], "900 K": [0.00028, 0.0028, 0.028, 0.26]}, "conductivity_over_relaxation_time_by_axis_1e18_per_ohm_m_s": {"best conducting": {"300 K": [0.0016, 0.016, 0.16, 1.5], "600 K": [0.00091, 0.0091, 0.091, 0.85], "900 K": [0.00063, 0.0063, 0.063, 0.59]}, "second": {"300 K": [null, null, null, null], "600 K": [null, null, null, null], "900 K": [null, null, null, null]}, "third": {"300 K": [null, null, null, null], "600 K": [null, null, null, null], "900 K": [null, null, null, null]}}, "fermi_level_below_the_valence_band_top_eV": {"300 K": [-0.21, -0.15, -0.09, -0.02], "600 K": [-0.45, -0.33, -0.21, -0.08], "900 K": [-0.69, -0.51, -0.33, -0.15]}, "conductivity_mass_in_electron_masses": {"300 K": [38, 38, 38, 41], "600 K": [67, 68, 68, 73], "900 K": [99, 99, 100, 110]}, "seebeck_mass_in_electron_masses": {"300 K": [11, 11, 11, 10], "600 K": [6.1, 6.1, 6.0, 5.5], "900 K": [4.2, 4.2, 4.1, 3.7]}, "highest_power_factor_over_relaxation_time_1e10_W_per_m_K2_s": {"300 K": 2.9, "600 K": 1.8, "900 K": 1.3}, "doping_at_that_power_factor_per_cm3": {"300 K": 1e+21, "600 K": 1e+21, "900 K": 1e+21}, "seebeck_coefficient_at_that_power_factor_microvolt_per_K": {"300 K": 204, "600 K": 216, "900 K": 218}, "gap_of_these_bands_eV": 4.14}, "structure": {"cell": {"a": 8.175, "b": 3.748, "c": 19.017, "beta": 94.06}, "sites": [["K", "4e", 0.153, 0.1825, 0.0962], ["C", "4e", 0.167, 0.229, 0.325], ["C", "4e", 0.2432, 0.5616, 0.9365], ["C", "4e", 0.2938, 0.0992, 0.3757], ["C", "4e", 0.4592, 0.1428, 0.3656], ["O", "4e", 0.0183, 0.1936, 0.3365], ["N", "4e", 0.1932, 0.6939, 0.9861], ["N", "4e", 0.2111, 0.117, 0.7655], ["N", "4e", 0.4038, 0.6873, 0.1459], ["H", "4e", 0.124, -0.0146, 0.7342], ["H", "4e", 0.3293, 0.0621, 0.758]], "relaxed_in": "r²SCAN+rVV10", "starting_structure": "a measured one from the Crystallography Open Database"}, "ground_state": {"method": "r²SCAN+rVV10", "program": "dft", "energy_above_hull_meV_per_atom": 193, "magnetic_order": "none"}, "notes_on_the_results": {"notes": ["The holes are so heavy that they may hop rather than move in bands, which the calculation assumes.", "The bands have a gap of 4.14 eV, against a gap of 4.15 eV without spin–orbit coupling.", "The sums count the calculated bands' states within 1.2 eV of the band edges, with BoltzTraP2's limit on the Fermi function's argument (fd._FD_XMAX) set to 60. For the second set, our script finds the mean squared velocity at each energy in bins of 0.005 meV, on up to eight randomly shifted k-meshes.", "BoltzTraP2 interpolated the bands from 453 k-points that symmetry leaves distinct, and misses further points near the edges by about 1 meV. The crystal's lattice planes lie up to 19.0 Å apart, so each k-point near a band edge was put on a line of 16 across the zone, at right angles to those planes. As a check, the sums were repeated with lines of half as many, and with a Fourier series that is smoother from one line to the next, each time with other random shifts. That changes the given tables of Seebeck coefficients and conductivities by 3% or less, with a coefficient's size taken as at least 86 μV/K and at most 500. Any that it changes by over 5%, or doesn't give, is null, as is an axis's coefficient wherever its conductivity is. So is any mass or power factor that rests on one, or itself changes by over 10%, or whose best doping isn't settled.", "The highest power factor is sought among the dopings of 10¹⁷ to 10²¹ per cm³ that give the coefficient the carriers' own sign, and leave the Fermi level within 0.5 eV of the gap. At 300, 600 and 900 K it is still rising at one of those limits."]}, "run_times": {"this_property": ["r²SCAN single point (44 atoms, 16 k-points): 25 s on 4 vCPUs (AMD EPYC).", "r²SCAN single point (44 atoms, 72 k-points): 18 s on 16 vCPUs (AMD EPYC).", "r²SCAN single point with band energies, 2 runs (44 atoms, 16 k-points): 18 s (bands at 71 k-points) and 24 s (bands at 68 k-points) on 16 vCPUs (AMD EPYC).", "r²SCAN+SOC single point with band energies, 2 runs (44 atoms, 16 k-points): 62 s (bands at 56 k-points) and 67 s (bands at 25 k-points) on 16 vCPUs (Intel Xeon).", "r²SCAN+SOC single point with band energies, 3 runs (44 atoms, 16 k-points): from 3.9 min (bands at 139 k-points) to 9.9 min (bands at 140 k-points) on 16 vCPUs (Intel Xeon), summing to 20 min.", "BoltzTraP2, band interpolation and Boltzmann transport, 3 runs (44 atoms, 16 bands): from 11 s (233 irreducible k-points) to 33 s (453 irreducible k-points) on 4 vCPUs (AMD EPYC), summing to 68 s.", "Together these used 6.3 vCPU-hours."]}}